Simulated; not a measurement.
{"property": "segregation of a dopant, solute or vacancy to a planar fault", "host": "Ru", "host_structure": "hcp", "fault": "I1 stacking fault on (0 0 0 1)", "guest": "P on a site of Ru", "series": ["Guests on sites of Ru at the I1 stacking fault on (0 0 0 1) in hcp Ru"], "definition": "A segregation energy is that of the cell with the guest at a site, less that with it at the reference, 10.7 Å from the fault's middle. A negative one means that the fault binds the guest.", "method": "r²SCAN, with plane waves and PAW, in a fixed periodic cell of 132 sites, in which the faults lie 23 Å apart and the guest 9.4 Å from its images. The learned potential PET-MAD, which knows no charge, relaxed 15 starts, with the guest or its neighbours pushed off each site. r²SCAN relaxed every atom, from each ideal site, keeping each start's symmetry. The plane waves faded out smoothly about a cutoff of 450 eV, with Gaussian smearing of 0.2 eV, and energies are taken to zero width. It was relaxed on 4×4×1 k-points, and its energy is on 7×7×2. The DFT code's search for lower electronic states ran on each final structure, on the coarser mesh, and included magnetic ones. PBEsol and RPBE repeated the main sites as single points on r²SCAN's structures, at 360 and 360 eV. The structures were scaled by 0.996 for PBEsol and 1.011 for RPBE, which brings the pure host to that functional's own volume. There is no spin–orbit coupling, and no vibration or temperature. Neighbours are listed out to 3.22 Å, or to 1.22 times the nearest one's distance if that is more.", "known_errors": "No segregation energy has been checked directly. The changes that they imply in an intrinsic fault's energy missed their check against four measured alloys of Cu and Ag, with 5 to 10% of solute: all fell, as measured, but the median error was 75% (8 mJ/m²), and the three of Cu fell too far. Wider or longer cells, or denser k-meshes, moved the energies of ten substitutional solutes in nonmagnetic elemental metals by 0.005 eV (5%) on average, and at most by 0.02. Larger cells weren't tried in compounds. A search with three times the starts and no symmetry changed one of 13 cases drawn at random, none of them an interstitial, by over 0.01 eV. That was Ni in TiN, by 0.06, which can leave its site in several directions. A metal's expansion is an estimate, corrected by the finer mesh's stress and a guessed stiffness, and can differ by 0.05 Å from its relaxed structure's.", "segregation_energy_on_the_site_nearest_the_fault's_middle_eV": {"r2SCAN": -0.263, "PBEsol": -0.242, "RPBE": -0.239}, "agreement": "The methods agree on the sign. They span 0.024, or 10% of their mean size.", "sites": [{"height_ang": 0.0, "segregation_energy_eV": {"r2SCAN": -0.263, "PBEsol": -0.242, "RPBE": -0.239}, "r2SCAN": {"without_the_guest": {"stacking": "cubic", "neighbours_ang": "6 Ru at 2.673, 6 Ru at 2.704", "bader_charge_e": -0.01}, "neighbours_ang": "4 Ru at 2.638, 2 Ru at 2.644, 6 Ru at 2.764", "move_off_the_site_ang": 0.0, "bader_charge_e": -0.4, "segregation_on_the_coarser_mesh_eV": -0.252}}, {"height_ang": -2.17, "segregation_energy_eV": {"r2SCAN": -0.225, "PBEsol": -0.216, "RPBE": -0.206}, "r2SCAN": {"without_the_guest": {"stacking": "hexagonal", "neighbours_ang": "3 Ru at 2.622, 3 Ru at 2.673, 6 Ru at 2.704", "bader_charge_e": 0.0}, "neighbours_ang": "3 Ru at 2.641, 2 Ru at 2.677, 1 Ru at 2.682, 6 Ru at 2.710", "move_off_the_site_ang": 0.03, "bader_charge_e": -0.39, "segregation_on_the_coarser_mesh_eV": -0.241}}, {"height_ang": -4.28, "segregation_energy_eV": {"r2SCAN": 0.053}, "r2SCAN": {"without_the_guest": {"stacking": "hexagonal", "neighbours_ang": "3 Ru at 2.622, 3 Ru at 2.643, 6 Ru at 2.704", "bader_charge_e": 0.01}, "neighbours_ang": "2 Ru at 2.585, 1 Ru at 2.595, 2 Ru at 2.646, 1 Ru at 2.663, 2 Ru at 2.697, 2 Ru at 2.715, 2 Ru at 2.731", "move_off_the_site_ang": 0.03, "bader_charge_e": -0.36, "segregation_on_the_coarser_mesh_eV": 0.046}}, {"height_ang": -8.55, "segregation_energy_eV": {"r2SCAN": -0.011}, "r2SCAN": {"without_the_guest": {"stacking": "hexagonal", "neighbours_ang": "3 Ru at 2.641, 3 Ru at 2.649, 6 Ru at 2.704", "bader_charge_e": 0.0}, "neighbours_ang": "2 Ru at 2.620, 2 Ru at 2.627, 1 Ru at 2.644, 1 Ru at 2.662, 2 Ru at 2.683, 2 Ru at 2.721, 2 Ru at 2.751", "move_off_the_site_ang": 0.03, "bader_charge_e": -0.38, "segregation_on_the_coarser_mesh_eV": -0.051}}, {"height_ang": -10.68, "role": "the reference", "stands_at_eV": 0.0, "r2SCAN": {"without_the_guest": {"stacking": "hexagonal", "neighbours_ang": "6 Ru at 2.640, 6 Ru at 2.704", "bader_charge_e": 0.0}, "neighbours_ang": "2 Ru at 2.597, 1 Ru at 2.606, 2 Ru at 2.648, 1 Ru at 2.676, 2 Ru at 2.692, 2 Ru at 2.718, 2 Ru at 2.740", "move_off_the_site_ang": 0.05, "bader_charge_e": -0.37}}], "change_in_the_fault's_energy_for_each_percent_of_those_sites_mJ_per_m2": {"about": "It's an estimate for dilute guests spread at random, with no segregation. One part sums the energies on the 5 atomic planes of Ru nearest the fault, and is uncertain by about 1.4, from the reference alone. The other is from the fault's own stress, as each per cent changes the lattice by −0.033%, taken as alike along all axes.", "r2SCAN": -15.8, "its_parts": {"from_the_sites": -15.4, "from_the_lattice": -0.5}}, "relaxation_volume_at_the_reference_from_the_cell's_pressure_r2SCAN_ang3": -1.3, "clean_fault_r2SCAN": {"energy_mJ_per_m2": 353, "expansion_along_the_normal_ang": 0.04, "volume_for_each_site_ang3": 13.52}, "perfect_crystal_r2SCAN": {"space_group": "P6_3/mmc (194)", "unstrained_cell_to_which_the_indices_refer": {"a_ang": 2.704, "b_ang": 2.704, "c_ang": 4.263, "alpha": 90.0, "beta": 90.0, "gamma": 120.0}, "bulk_modulus_at_fixed_shape_and_sites_GPa": 338}, "structures_r2SCAN": {"about": "The atoms are those nearest the guest, in Å from it, with z along the fault's normal.", "cell_ang": [[8.113, -4.684, 0.0], [0.0, 9.368, 0.0], [-1.352, 0.781, 23.483]], "at_a_height_of_0.0_ang": ["P 0.000 0.000 0.000", "Ru 0.004 1.545 -2.138", "Ru 1.336 0.776 2.138", "Ru -1.336 -0.776 -2.138", "Ru -0.004 -1.545 2.138", "Ru -1.342 0.775 2.142", "Ru 1.342 -0.775 -2.142", "Ru 2.763 0.001 0.001", "Ru 1.380 -2.393 0.001", "Ru -2.763 -0.001 -0.001", "Ru -1.380 2.393 -0.001", "Ru 1.383 2.396 0.000", "Ru -1.383 -2.396 0.000", "Ru 2.699 -1.558 2.164", "Ru -2.699 1.558 -2.164", "Ru -0.004 3.126 2.165", "Ru 2.709 1.560 -2.165", "Ru -2.709 -1.560 2.165", "Ru 0.004 -3.126 -2.165", "Ru 0.007 -0.004 -4.263", "Ru -0.007 0.004 4.263", "Ru 1.346 -3.900 2.176", "Ru -1.346 3.900 -2.176", "Ru 2.711 -3.125 -2.174", "Ru 4.062 -0.785 -2.174", "Ru -4.062 0.785 2.174", "Ru -2.711 3.125 2.174", "Ru -4.056 -2.342 0.000", "Ru 0.000 4.684 0.000", "Ru -4.056 2.342 0.000"], "at_the_reference": ["P 0.000 0.000 0.000", "Ru 1.327 0.788 2.088", "Ru -0.019 -1.543 2.088", "Ru -1.357 0.783 2.082", "Ru 1.310 0.792 -2.161", "Ru -0.031 -1.530 -2.161", "Ru -1.367 0.789 -2.162", "Ru 2.691 -0.002 -0.037", "Ru 1.347 -2.330 -0.037", "Ru 1.320 2.375 -0.037", "Ru -1.397 -2.331 -0.037", "Ru -2.740 -0.002 -0.040", "Ru -1.368 2.374 -0.040", "Ru 2.692 -1.554 2.097", "Ru -2.728 -1.555 2.095", "Ru -0.017 3.140 2.095", "Ru 2.680 -1.547 -2.168", "Ru -2.736 -1.548 -2.168", "Ru -0.027 3.144 -2.168", "Ru -0.018 0.011 4.209", "Ru -0.032 0.019 -4.273", "Ru 1.335 -3.894 2.093", "Ru 2.688 3.132 2.094", "Ru -1.369 -3.894 2.094", "Ru 4.029 0.797 -2.166", "Ru 1.324 -3.888 -2.166", "Ru -4.073 0.792 2.092", "Ru -2.723 3.132 2.092", "Ru 4.035 -2.330 -0.037", "Ru 4.029 2.354 -0.038"]}, "run_times": ["r²SCAN relaxation of the perfect crystal, in the DFT code (2 atoms): 19 s on 8 vCPUs (AMD EPYC).", "r²SCAN relaxation of a fault, with single points of it and of the perfect crystal, in the DFT code (11 atoms): 214 s on 16 vCPUs (AMD EPYC).", "a search of a guest's sites and forms on the learned potential PET-MAD (132 atoms): 66 s on 16 vCPUs (AMD EPYC).", "r²SCAN runs of the wide cell without a guest, in the DFT code, 2 runs (132 atoms): 165 to 324 s each on 16 vCPUs (AMD EPYC).", "r²SCAN relaxation and single point of a guest at one site, in the DFT code, 5 runs (132 atoms): 1,982 to 2,729 s each on 16 vCPUs (AMD EPYC).", "PBEsol search for the perfect crystal's volume, in the DFT code (2 atoms): 7 s on 8 vCPUs (AMD EPYC).", "PBEsol single points on r²SCAN's structures, in the DFT code, 3 runs (132 atoms): 471 to 650 s each on 16 vCPUs (AMD EPYC).", "RPBE search for the perfect crystal's volume, in the DFT code (2 atoms): 9 s on 8 vCPUs (AMD EPYC).", "RPBE single points on r²SCAN's structures, in the DFT code, 3 runs (132 atoms): 542 to 724 s each on 16 vCPUs (AMD EPYC)."]}